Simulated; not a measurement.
{"formula": "CaLaAgSn", "space_group": "F-43m", "property": "Mössbauer parameters", "of": {"nucleus": "119Sn"}, "method": {"name": "r²SCAN", "program": "dft", "known_error": "In our tests its isomer shifts missed 27 measured ones by 0.12 mm/s on average, and its splittings were typically a quarter off, and too large for tin(II)."}, "notes": ["The parameters are for atoms at rest. Velocities are for the γ ray of 23.87 keV.", "The isomer shift is against CaSnO₃ or SnO₂, from the density at the nucleus by a straight line that is fitted to the measured shifts of 27 sites. How well it ranks similar crystals hasn't been tested.", "The values leave out spin–orbit coupling."], "structure": {"cell": {"a": 7.671}, "sites": [["Ca", "4a", 0, 0, 0], ["La", "4b", 0.5, 0.5, 0.5], ["Ag", "4c", 0.25, 0.25, 0.25], ["Sn", "4d", 0.75, 0.75, 0.75]], "relaxed_in": "r²SCAN", "starting_structure": "a calculated one from the Alexandria database"}, "values": {"sites": {"Sn": {"isomer_shift_mm_per_s": 1.97, "quadrupole_splitting_mm_per_s": 0}}}, "ground_state": {"method": "r²SCAN", "program": "dft", "energy_above_hull_meV_per_atom": 28, "magnetic_order": "none"}, "notes_on_the_results": {"notes": ["By Löwdin's projections, Sn's valence shell holds 1.43 s and 3.33 p electrons. These counts move charge from anions to cations, so they compare only between sites with like neighbours, and to about 0.03 electron. In a few test crystals an s electron was worth about +3.6 mm/s of shift, and a p electron −0.4."]}, "run_times": {"this_property": ["r²SCAN single point with electric field gradients, 2 runs (4 atoms): 21 s (15×15×15 k-mesh) and 28 s (21×21×21 k-mesh) on 4 vCPUs (AMD EPYC).", "r²SCAN single point (4 atoms, 12×12×12 k-mesh): 15 s on 4 vCPUs (AMD EPYC).", "Together these used 4.3 vCPU-minutes."]}}